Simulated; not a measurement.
{"material": "amorphous SiO₂/largely crystalline HfO₂ with an oxide layer of 75% Tc and 25% Zr", "family": "dipole layers between amorphous silica and largely crystalline hafnia", "design": {"dopant": "Tc", "codopant": "Zr", "share": 25}, "added_cations_1e14_per_cm2": {"Tc": 5.44, "Zr": 1.81}, "method": "Learned potentials made this structure. NEP89 quenched the two films, and PET-MAD relaxed them, and then, with every mass set to 25 u, melted the middle of the stack at 5000 K, held it at 3200 K for 4.5 ps, cooled it to 1400 K in 9 ps and then to 100 K, and relaxed it. r²SCAN at 500 eV (PAW, Γ point, dipole correction) then relaxed it for up to 12 steps, towards 0.12 eV/Å. Atoms tagged 0 stayed where the potentials put them, and those tagged 2 moved as one body. The undoped stacks' and crystalline oxides' values were calculated beforehand in the DFT code, with the same PAW files. A threshold shift is the vacuum step of a blank, which is the same stack with a layer of HfO₂, less this stack's. In trials with Tc alone, no chain of bonds joined the silica to the hafnia in 8 of 11 cells. The shift of such a cell is that of two separate faces with the oxide between them, and not of a bonded gate stack.", "check_against_measurements": "This method missed its check: for six elements, differences between mean shifts were 0.32 V off, where 0.25 was allowed and predicting no change gives 0.44. That supports a large change's direction, and not its size. The other quantities are unchecked. No measured shift was compared for Tc. No measured shift was compared for Zr.", "limits": "There is no silicon channel, gate metal or fixed charge, and the layer was put at the interface by hand. The potentials have no explicit long-range electrostatics. PET-MAD's energies favour large dipoles more than r²SCAN's do, so it probably exaggerates differences between layers. The slab's free faces can set its gap. The melt's height is fixed by an assumed volume for each oxide, which the added thickness mostly repeats.", "note": "This is one small glass. Its step scatters from glass to glass by 0.6 to 1.2 V, depending on the layer, so only the mean of many is a prediction. A state's shares are as the DFT code divides it among the atoms, and another division would give other shares.", "zero_of_the_shifts": "The blank only adds HfO₂ to HfO₂, which should shift nothing, yet its vacuum step lies 0.26 ± 0.05 V from that of the stack with no layer, for an unknown cause. So the zero of these shifts is unsure by about that much, and those from the blank were mostly more negative than the measured ones. This layer's mean shift is negative from the blank and positive from the stack with no layer, so the calculation doesn't show which way it moves a threshold.", "r2SCAN": {"vacuum_step_hafnia_less_silica_eV": -2.522, "slab_gap_eV": 0.74, "highest_filled_state_shares": {"Si": 0.0, "O": 0.95, "Hf": 0.05, "Tc": 0.01, "Zr": 0.0}, "lowest_empty_state_shares": {"Si": 0.0, "O": 0.46, "Hf": 0.03, "Tc": 0.51, "Zr": 0.0}, "threshold_shift_V": 0.828, "largest_force_left_eV_per_angstrom": 0.445, "dopants": {"Tc": {"effective_coordination_number": 4.28, "oxygen_bond_angstrom": 1.753, "share_of_its_oxygens_on_Si": 0.11, "share_of_its_oxygens_on_Hf": 0.57}, "Zr": {"effective_coordination_number": 4.16, "oxygen_bond_angstrom": 1.996, "share_of_its_oxygens_on_Si": 0.57, "share_of_its_oxygens_on_Hf": 0.29}}, "Si_O_Si_bridges": 44, "oxygens_on_one_Si": 8, "O_O_bonds": 0}, "structure_from_the_learned_potentials": {"cell_angstrom": [10.5, 10.5, 32.0], "elements": "Si O O O O O Si O O O O O Si Si O Si O O O Si O O O Si O Si Si Si O O Si Si O Si Si Si O O O Si Si O Si O O Si O O O O O Si O Si O O O O Si O Si O Si O O O O O O O O O O O O O O O Hf Hf O O O O O Hf Hf Hf Hf O O O O O O O Hf O Hf Hf O Hf O Hf Hf O O O O O Hf O O O O O O Hf O O O Hf O O Hf Hf O Hf O O Hf O Hf Hf O Hf O O O O O O Hf Hf O O Tc O O Zr O O O O O O O Tc Tc O O Tc O O O Zr Tc O Tc O O O O O O O O", "tags": "110111110011111110000100100001110110001000001000001010101010001011100111111222121221212111212211212222212221112112122112121111122212212211122211111111111111111111111111111111111", "positions_angstrom": [[1.761, 0.421, 13.33], [1.803, 6.756, 12.859], [5.498, 1.942, 8.004], [5.405, 7.796, 12.121], [10.282, 1.913, 10.402], [4.475, 9.933, 10.893], [2.407, 6.56, 9.656], [9.388, 8.908, 22.874], [8.62, 5.064, 6.904], [3.021, 6.167, 8.21], [3.58, 8.893, 22.863], [9.939, 3.003, 12.891], [5.772, 8.99, 11.093], [9.875, 1.677, 11.956], [4.004, 5.475, 12.342], [8.572, 3.851, 13.164], [3.739, 7.147, 10.362], [2.45, 4.68, 6.001], [6.457, 4.384, 8.233], [3.416, 8.642, 6.465], [3.221, 0.674, 7.644], [8.271, 5.799, 9.472], [1.993, 8.897, 7.261], [6.089, 3.212, 7.181], [9.061, 5.231, 13.873], [8.752, 9.887, 7.526], [2.376, 6.126, 6.695], [6.188, 8.374, 8.016], [5.011, 3.895, 6.178], [5.632, 1.523, 11.97], [2.379, 5.375, 12.235], [6.928, 0.69, 12.558], [9.232, 0.253, 6.226], [7.675, 5.65, 10.984], [1.298, 7.907, 13.867], [0.744, 7.982, 7.787], [3.233, 3.182, 7.996], [9.786, 8.64, 7.698], [1.155, 7.562, 9.326], [7.53, 5.58, 8.02], [8.826, 3.444, 6.805], [0.48, 1.343, 7.844], [0.002, 1.269, 6.284], [3.533, 9.895, 5.434], [1.914, 5.375, 10.66], [3.462, 3.5, 6.397], [7.404, 2.807, 6.334], [4.726, 8.61, 7.398], [8.807, 0.345, 8.845], [3.287, 2.171, 5.49], [5.35, 7.091, 16.816], [3.953, 1.818, 8.545], [1.672, 1.417, 14.592], [2.821, 0.724, 6.037], [2.044, 4.025, 13.0], [9.991, 2.781, 5.877], [8.315, 1.308, 12.041], [9.069, 2.975, 8.347], [4.817, 6.485, 11.404], [6.768, 6.92, 7.598], [9.789, 1.638, 8.904], [0.836, 6.633, 6.857], [4.227, 0.938, 11.416], [7.237, 9.408, 7.352], [6.965, 9.755, 11.82], [7.976, 4.222, 11.692], [3.757, 1.772, 10.114], [3.229, 7.18, 5.784], [1.272, 0.677, 5.523], [8.256, 6.76, 12.04], [7.542, 3.183, 14.189], [6.23, 8.496, 9.621], [0.941, 1.942, 22.83], [8.638, 2.102, 18.642], [1.405, 7.876, 21.745], [10.076, 5.41, 26.516], [2.019, 5.416, 26.556], [7.588, 3.668, 24.748], [2.288, 1.74, 21.363], [0.871, 0.161, 26.136], [7.938, 9.838, 18.305], [10.114, 3.66, 24.559], [2.021, 8.91, 26.556], [0.829, 5.296, 22.398], [4.821, 5.422, 26.497], [10.026, 0.316, 22.513], [3.452, 8.915, 25.021], [10.23, 3.638, 22.354], [3.976, 7.541, 18.452], [6.236, 0.89, 19.877], [4.823, 1.922, 26.499], [4.294, 5.439, 22.789], [10.113, 7.162, 24.56], [4.862, 7.167, 24.539], [8.808, 0.287, 20.724], [2.317, 6.923, 17.76], [8.704, 5.418, 25.044], [1.304, 4.364, 15.805], [8.704, 1.918, 25.043], [0.872, 7.163, 26.138], [7.59, 7.17, 24.748], [6.112, 0.17, 26.131], [4.821, 8.92, 26.495], [0.861, 5.978, 16.759], [0.873, 3.662, 26.138], [2.333, 0.162, 24.738], [4.861, 3.665, 24.543], [0.78, 2.882, 20.555], [6.597, 6.721, 21.317], [4.05, 2.638, 17.803], [6.114, 3.669, 26.131], [4.003, 7.744, 20.62], [3.635, 1.921, 22.925], [7.261, 5.42, 26.56], [6.184, 9.03, 22.503], [2.336, 3.665, 24.741], [10.077, 8.918, 26.515], [5.193, 0.197, 22.504], [8.812, 5.365, 22.928], [2.023, 1.912, 26.555], [3.778, 0.088, 20.981], [6.114, 7.17, 26.128], [1.62, 4.478, 18.548], [0.004, 10.158, 18.645], [5.025, 7.362, 22.411], [4.805, 0.853, 18.367], [3.765, 5.098, 15.637], [3.453, 1.915, 25.024], [7.264, 1.921, 26.566], [7.586, 0.172, 24.749], [3.477, 4.077, 18.965], [7.261, 8.921, 26.561], [3.452, 5.417, 25.023], [5.031, 3.516, 22.399], [2.333, 7.165, 24.736], [8.704, 8.921, 25.042], [6.643, 4.233, 21.334], [1.264, 10.392, 21.427], [3.754, 3.217, 20.757], [4.86, 0.168, 24.542], [10.081, 1.912, 26.512], [10.112, 0.158, 24.556], [10.132, 6.89, 22.466], [10.298, 3.7, 18.867], [6.724, 0.598, 14.147], [2.472, 1.12, 19.153], [7.722, 5.515, 20.634], [1.337, 7.411, 15.366], [7.355, 5.493, 19.019], [6.233, 2.14, 15.319], [3.031, 0.975, 12.478], [9.81, 5.258, 17.827], [1.998, 9.342, 13.633], [6.266, 1.203, 17.134], [9.143, 4.144, 20.566], [7.498, 8.05, 14.239], [4.566, 5.654, 18.893], [8.81, 7.087, 13.916], [1.225, 0.616, 17.992], [4.492, 9.471, 18.067], [0.474, 2.122, 17.508], [2.556, 8.99, 21.064], [6.065, 5.72, 10.752], [6.272, 4.27, 16.52], [10.189, 8.138, 13.396], [2.5, 3.217, 14.729], [5.385, 5.599, 15.88], [1.94, 10.34, 16.698], [7.915, 0.671, 19.297], [9.435, 6.901, 15.533], [0.374, 0.535, 12.498], [6.167, 1.86, 22.485], [6.063, 5.897, 14.374], [4.423, 2.59, 14.853], [8.935, 1.944, 22.918], [9.094, 6.727, 20.718], [2.287, 8.98, 19.379]]}, "structure_after_r2SCAN": {"cell_angstrom": [10.5, 10.5, 32.0], "elements": "Si O O O O O Si O O O O O Si Si O Si O O O Si O O O Si O Si Si Si O O Si Si O Si Si Si O O O Si Si O Si O O Si O O O O O Si O Si O O O O Si O Si O Si O O O O O O O O O O O O O O O Hf Hf O O O O O Hf Hf Hf Hf O O O O O O O Hf O Hf Hf O Hf O Hf Hf O O O O O Hf O O O O O O Hf O O O Hf O O Hf Hf O Hf O O Hf O Hf Hf O Hf O O O O O O Hf Hf O O Tc O O Zr O O O O O O O Tc Tc O O Tc O O O Zr Tc O Tc O O O O O O O O", "tags": "110111110011111110000100100001110110001000001000001010101010001011100111111222121221212111212211212222212221112112122112121111122212212211122211111111111111111111111111111111111", "positions_angstrom": [[1.75, 0.512, 13.379], [1.916, 6.943, 12.689], [5.498, 1.942, 8.004], [5.394, 7.781, 12.109], [10.295, 1.927, 10.404], [4.425, 9.932, 10.964], [2.388, 6.559, 9.643], [8.896, 8.899, 22.886], [8.62, 5.064, 6.904], [3.021, 6.167, 8.21], [3.008, 8.822, 22.87], [9.938, 3.049, 12.895], [5.736, 8.997, 11.095], [9.866, 1.731, 11.952], [4.0, 5.444, 12.296], [8.649, 3.999, 13.193], [3.722, 7.151, 10.349], [2.45, 4.68, 6.001], [6.457, 4.384, 8.233], [3.416, 8.642, 6.465], [3.221, 0.674, 7.644], [8.28, 5.814, 9.473], [1.993, 8.897, 7.261], [6.089, 3.212, 7.181], [9.251, 5.387, 13.788], [8.752, 9.887, 7.526], [2.376, 6.126, 6.695], [6.188, 8.374, 8.016], [5.011, 3.895, 6.178], [5.605, 1.563, 11.934], [2.368, 5.454, 12.213], [6.915, 0.745, 12.493], [9.232, 0.253, 6.226], [7.655, 5.679, 10.965], [1.303, 7.969, 13.754], [0.744, 7.982, 7.787], [3.233, 3.182, 7.996], [9.786, 8.64, 7.698], [1.141, 7.563, 9.328], [7.53, 5.58, 8.02], [8.826, 3.444, 6.805], [0.48, 1.343, 7.844], [0.002, 1.269, 6.284], [3.533, 9.895, 5.434], [1.898, 5.368, 10.648], [3.462, 3.5, 6.397], [7.404, 2.807, 6.334], [4.726, 8.61, 7.398], [8.807, 0.345, 8.845], [3.287, 2.171, 5.49], [5.003, 7.1, 16.906], [3.953, 1.818, 8.545], [1.702, 1.497, 14.658], [2.821, 0.724, 6.037], [1.91, 4.236, 13.129], [9.991, 2.781, 5.877], [8.306, 1.357, 11.999], [9.069, 2.975, 8.347], [4.801, 6.48, 11.368], [6.768, 6.92, 7.598], [9.789, 1.638, 8.904], [0.836, 6.633, 6.857], [4.19, 0.959, 11.421], [7.237, 9.408, 7.352], [6.926, 9.794, 11.802], [7.979, 4.295, 11.735], [3.729, 1.765, 10.11], [3.229, 7.18, 5.784], [1.272, 0.677, 5.523], [8.157, 6.856, 12.008], [7.603, 3.394, 14.26], [6.198, 8.513, 9.625], [0.468, 1.926, 22.892], [8.141, 2.104, 18.719], [0.86, 7.834, 21.685], [9.565, 5.391, 26.532], [1.508, 5.397, 26.571], [7.076, 3.649, 24.763], [1.768, 1.736, 21.369], [0.36, 0.141, 26.152], [7.494, 9.85, 18.3], [9.602, 3.641, 24.574], [1.509, 8.89, 26.571], [0.297, 5.275, 22.348], [4.31, 5.403, 26.513], [9.518, 0.316, 22.53], [2.94, 8.896, 25.036], [9.696, 3.608, 22.361], [3.502, 7.556, 18.41], [5.696, 0.934, 19.716], [4.311, 1.902, 26.514], [3.81, 5.427, 22.779], [9.602, 7.143, 24.575], [4.351, 7.148, 24.554], [8.159, 0.247, 20.82], [1.807, 6.953, 17.769], [8.193, 5.399, 25.059], [1.527, 4.415, 16.12], [8.193, 1.899, 25.058], [0.36, 7.144, 26.153], [7.078, 7.151, 24.763], [5.601, 0.151, 26.146], [4.31, 8.9, 26.51], [0.528, 6.037, 16.571], [0.362, 3.642, 26.153], [1.822, 0.143, 24.753], [4.35, 3.646, 24.558], [0.107, 2.662, 20.598], [6.067, 6.733, 21.282], [3.57, 2.636, 17.702], [5.603, 3.65, 26.146], [3.529, 7.832, 20.604], [3.138, 1.908, 22.937], [6.75, 5.4, 26.576], [5.629, 9.027, 22.541], [1.825, 3.646, 24.756], [9.565, 8.899, 26.53], [4.647, 0.207, 22.522], [8.29, 5.354, 22.943], [1.512, 1.892, 26.571], [3.206, 0.063, 21.028], [5.603, 7.15, 26.143], [1.136, 4.456, 18.981], [-0.541, 10.377, 18.904], [4.524, 7.346, 22.423], [4.446, 0.882, 18.054], [3.835, 5.331, 15.111], [2.942, 1.895, 25.039], [6.753, 1.902, 26.581], [7.074, 0.152, 24.764], [3.01, 4.064, 18.945], [6.75, 8.902, 26.577], [2.941, 5.398, 25.038], [4.522, 3.5, 22.384], [1.822, 7.146, 24.752], [8.192, 8.901, 25.057], [6.122, 4.237, 21.298], [0.777, 10.347, 21.483], [3.245, 3.2, 20.753], [4.349, 0.149, 24.558], [9.57, 1.892, 26.527], [9.601, 0.139, 24.572], [9.597, 6.871, 22.477], [9.81, 3.768, 18.881], [6.74, 0.724, 14.093], [1.976, 1.145, 19.125], [7.202, 5.528, 20.609], [1.283, 7.304, 15.184], [6.855, 5.502, 18.992], [6.222, 2.269, 15.207], [3.01, 1.048, 12.504], [9.49, 5.164, 17.589], [1.974, 9.434, 13.711], [5.974, 1.234, 16.959], [8.637, 4.187, 20.568], [7.571, 8.381, 14.056], [4.027, 5.692, 18.95], [8.765, 7.264, 13.806], [0.656, 0.703, 18.042], [3.98, 9.501, 17.983], [-0.047, 2.206, 17.499], [2.037, 8.959, 21.076], [6.051, 5.72, 10.721], [5.955, 4.346, 16.517], [10.209, 8.195, 13.259], [2.502, 3.323, 14.766], [5.32, 5.768, 15.801], [1.195, 10.278, 16.766], [7.418, 0.661, 19.322], [9.298, 7.092, 15.474], [0.358, 0.612, 12.56], [5.655, 1.834, 22.415], [6.38, 6.206, 14.576], [4.419, 2.721, 14.743], [8.425, 1.93, 22.931], [8.571, 6.741, 20.715], [1.73, 8.956, 19.405]]}, "run_times": ["melt and quench of 2 cells with the learned potential PET-MAD, 64 runs (177 atoms): 2,389 to 5,946 s each on 4 vCPUs (AMD EPYC, Intel Xeon).", "r²SCAN relaxation, 128 runs (177 atoms): 175 to 1,146 s each on 16 vCPUs (AMD EPYC, Intel Xeon).", "HSE06 single point, 2 runs (177 atoms): 829 to 1,433 s each on 16 vCPUs (AMD EPYC, Intel Xeon)."]}